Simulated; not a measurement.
{"material": "amorphous Zr₆₀Ta₄₀", "family": "amorphous metals", "design": {"base": "Zr", "second": "Ta", "second_percent": 40, "third": null, "third_percent": 0, "fourth": null, "fourth_percent": 0}, "nominal_atomic_percent": {"Ta": 40.0, "Zr": 60.0}, "method": "One cell of this glass, which learned potentials quenched from the melt and DFT then relaxed. One cell's values scatter about the glass's. So fast a quench leaves more disorder than a real glass has, and the composition may really crystallise or unmix. VASP then calculated the cells in r²SCAN at one k-point, without spin. A cell counts as relaxed if no force is over 0.15 eV/Å. For the moduli, our DFT code relaxed the atoms of this cell further, to a tolerance of 0.01 eV/Å, in r²SCAN at one k-point, at VASP's volume and with spin treated as in VASP. No atom moved by more than 0.12 Å. Our DFT code then relaxed the atoms again under each of six strains, at ±1%. A cell gives no moduli if an atom then moves by over 0.15 Å. One k-point is coarse for a metal, so a finer mesh could move the moduli either way. The moduli are Voigt's averages, an upper bound. Neighbours are counted within the mean of their solid-angle shells, and their means are over the atoms. The mean bond length averages each kind of bond's median. The formation energy is from the elements' crystals and molecules, whose runs had their own cutoff and k-meshes, with no correction.", "check_against_measurements": {"summary": "Against measurements on amorphous metals, this method's mean error, and its root-mean-square error in a change, were: density 3% high and 9% (31 cases); Young's modulus 9% low and 17% (58 cases, and 2 with no value). Over amorphous materials of all sorts, they were 1% high and 2% for 50 bond lengths, and 1% high and 13% for 53 coordination numbers. No formation energy or thermal conductivity was compared. Magnetisations were compared almost only for alloys rich in Fe, Co and Ni. The spins start parallel, so a dilute alloy can keep a moment here and really be no ferromagnet, as Co₄₅Y₅₅ did, with 0.12 T. Moduli for which DFT relaxed the atoms under strain, as here, weren't compared with measurements. In those that were, a learned potential proposed how the atoms shift, which relaxes them less fully, and so gives stiffer values. So this record's method is probably further below measured moduli, on average, than that comparison shows.", "properties": {"density": {"bar": "missed, with an error in a change of 9%, against a bar of 5.5% and 80% for predicting no change", "least_change_taken_as_resolved": "10%"}, "Young's modulus": {"bar": "unchecked", "least_change_taken_as_resolved": "22%"}}}, "atoms_in_the_cell": {"Ta": 40, "Zr": 60}, "density_g_per_cm3": 9.919, "youngs_modulus_gpa": 67.818, "mean_coordination": 12.58, "mean_bond_length_angstrom": 3.124, "formation_energy_ev_per_atom": 0.178, "bulk_modulus_gpa": 114.482, "shear_modulus_gpa": 24.199, "failures": [], "structure_from_the_learned_potential": {"cubic_cell_side_angstrom": 12.894, "positions_angstrom": {"Ta": [[4.113, 4.175, 11.1], [12.661, 0.931, 9.901], [10.042, 6.685, 1.58], [6.191, 2.787, 12.511], [12.761, 3.311, 4.721], [2.134, 12.734, 10.924], [6.086, 0.801, 1.836], [2.177, 9.187, 3.255], [10.796, 4.522, 3.352], [10.823, 11.151, 4.159], [6.217, 6.194, 8.524], [12.574, 5.772, 12.296], [12.793, 0.336, 5.278], [2.919, 9.924, 11.399], [1.326, 2.84, 11.635], [7.669, 7.762, 12.87], [10.722, 4.036, 0.544], [1.296, 10.326, 0.743], [8.916, 5.011, 9.094], [5.997, 8.823, 7.667], [6.001, 11.387, 6.947], [12.877, 5.975, 2.186], [0.816, 4.801, 7.212], [9.743, 5.909, 11.667], [1.626, 1.349, 3.263], [6.944, 5.367, 11.154], [8.633, 12.468, 2.948], [4.284, 1.634, 3.872], [7.287, 1.073, 7.17], [0.567, 11.589, 3.084], [1.779, 2.756, 9.037], [9.839, 7.401, 4.236], [0.637, 8.31, 10.635], [12.427, 2.261, 7.356], [3.43, 9.786, 6.729], [7.059, 1.892, 4.43], [9.304, 9.377, 2.13], [7.961, 4.918, 0.832], [5.363, 5.803, 0.487], [11.068, 9.517, 9.499]], "Zr": [[1.192, 10.452, 8.85], [11.393, 6.644, 9.225], [2.293, 2.483, 6.045], [11.562, 12.043, 7.649], [11.434, 1.099, 2.727], [4.831, 12.174, 12.298], [8.387, 10.5, 8.395], [6.484, 3.146, 9.258], [5.087, 3.96, 5.499], [4.202, 11.378, 9.221], [7.902, 9.668, 5.0], [8.838, 2.93, 11.35], [3.537, 11.892, 2.13], [3.882, 6.665, 2.998], [12.773, 6.629, 4.956], [6.05, 9.641, 10.821], [9.998, 12.589, 10.194], [11.226, 1.361, 12.432], [3.806, 4.648, 8.137], [8.66, 2.396, 1.906], [6.021, 12.134, 4.3], [10.025, 2.073, 5.172], [2.928, 6.852, 5.856], [1.762, 0.077, 7.832], [5.624, 3.828, 2.502], [11.734, 3.782, 10.061], [0.922, 0.292, 0.564], [8.614, 7.154, 6.981], [4.401, 7.11, 11.186], [12.168, 8.868, 2.726], [4.849, 9.326, 4.253], [7.037, 7.47, 2.682], [7.783, 4.02, 6.716], [0.351, 3.242, 1.511], [8.956, 12.279, 5.955], [12.517, 11.133, 11.34], [8.385, 7.862, 9.927], [3.334, 8.065, 8.851], [10.776, 9.136, 6.486], [2.414, 4.308, 3.643], [4.239, 1.533, 10.309], [3.504, 2.074, 0.746], [1.686, 7.73, 0.439], [10.949, 11.484, 1.111], [0.596, 10.143, 5.647], [8.109, 4.868, 3.999], [2.937, 12.098, 5.1], [2.548, 5.014, 0.443], [6.962, 0.028, 9.919], [8.126, 0.176, 12.799], [9.676, 2.054, 8.335], [6.783, 10.621, 1.455], [4.658, 1.216, 7.033], [5.996, 6.776, 5.545], [4.459, 8.926, 1.0], [11.207, 8.501, 12.484], [0.616, 7.774, 7.656], [1.602, 5.567, 10.126], [8.888, 10.349, 11.707], [10.787, 4.851, 6.529]]}}, "structure_relaxed_by_dft": {"cubic_cell_side_angstrom": 12.862, "positions_angstrom": {"Ta": [[4.103, 4.188, 11.092], [12.583, 0.909, 9.726], [10.033, 6.666, 1.585], [6.186, 2.808, 12.521], [12.719, 3.339, 4.668], [2.072, 12.848, 10.809], [6.1, 0.848, 1.797], [2.192, 9.201, 3.303], [10.779, 4.466, 3.196], [10.772, 11.123, 4.162], [6.171, 6.21, 8.492], [12.587, 5.811, 12.315], [12.794, 0.376, 5.216], [2.864, 9.971, 11.363], [1.347, 2.878, 11.631], [7.667, 7.711, 0.004], [10.736, 3.94, 0.445], [1.253, 10.19, 0.739], [8.933, 5.056, 9.039], [5.815, 8.777, 7.581], [5.898, 11.344, 6.807], [0.084, 5.928, 2.166], [0.869, 4.815, 7.139], [9.765, 5.865, 11.631], [1.685, 1.339, 3.258], [6.948, 5.375, 11.14], [8.643, 12.525, 2.973], [4.342, 1.543, 3.969], [7.331, 0.874, 7.567], [0.564, 11.53, 3.081], [1.804, 2.787, 9.03], [9.854, 7.484, 4.213], [0.616, 8.346, 10.558], [12.419, 2.348, 7.309], [3.269, 9.812, 6.743], [7.048, 1.729, 4.64], [9.259, 9.383, 2.247], [7.992, 4.887, 0.842], [5.37, 5.877, 0.54], [10.914, 9.518, 9.468]], "Zr": [[0.961, 10.477, 8.785], [11.344, 6.651, 9.138], [2.264, 2.428, 6.075], [11.465, 12.112, 7.427], [11.414, 1.078, 2.643], [4.724, 12.192, 12.287], [8.128, 10.518, 8.438], [6.512, 3.128, 9.276], [5.111, 3.859, 5.549], [4.222, 11.419, 9.191], [7.812, 9.605, 5.071], [8.862, 2.908, 11.254], [3.499, 11.814, 2.08], [3.713, 6.624, 3.012], [12.802, 6.619, 4.832], [5.978, 9.591, 10.859], [9.919, 12.522, 9.983], [11.324, 1.291, 12.273], [3.853, 4.634, 8.145], [8.592, 2.474, 2.064], [6.013, 11.894, 4.012], [10.055, 2.041, 5.116], [2.961, 6.869, 5.905], [1.769, 0.051, 7.768], [5.638, 3.84, 2.58], [11.801, 3.866, 9.988], [0.953, 0.229, 0.576], [8.527, 7.121, 6.919], [4.487, 7.076, 11.09], [12.178, 8.809, 2.612], [4.813, 9.28, 4.292], [7.063, 7.433, 2.709], [7.785, 3.995, 6.781], [0.36, 3.198, 1.508], [8.83, 12.261, 5.916], [12.435, 11.113, 11.33], [8.31, 7.852, 9.878], [3.194, 8.139, 8.897], [10.646, 9.127, 6.554], [2.459, 4.241, 3.744], [4.217, 1.609, 10.316], [3.481, 2.066, 0.8], [1.944, 7.653, 0.293], [10.983, 11.362, 1.112], [0.468, 10.128, 5.616], [8.188, 4.79, 4.127], [2.926, 12.04, 5.048], [2.543, 4.978, 0.513], [6.926, 12.843, 10.296], [8.383, 0.296, 0.059], [9.779, 2.149, 8.253], [6.838, 10.62, 1.229], [4.674, 1.16, 7.022], [5.939, 6.67, 5.493], [4.496, 8.902, 1.09], [11.104, 8.471, 12.405], [0.585, 7.735, 7.561], [1.616, 5.572, 10.096], [8.8, 10.382, 11.613], [10.79, 4.868, 6.478]]}}, "run_times": ["tight r²SCAN relaxation in our DFT code, 6 runs (100 atoms): 70 to 132 s each on 16 vCPUs (AMD EPYC, Intel Xeon).", "r²SCAN relaxations in our DFT code at a strain of each sign, 33 runs (100 atoms): 83 to 384 s each on 16 vCPUs (AMD EPYC, Intel Xeon)."]}